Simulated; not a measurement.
{"formula": "NaBaZr2F11", "space_group": "I4_1/a", "property": "Bader charges", "method": {"name": "r²SCAN, with Bader's analysis of the density", "program": "our DFT code", "known_error": "In our tests on over 100 crystals, our DFT code's and VASP's mean charges of an element differed by 0.01 e in the median, and by about 0.3 e at most, in perchlorates, where our DFT code's match a calculation with all the electrons."}, "notes": ["A Bader charge is not an oxidation state: in a salt it's usually smaller, and in an alloy it also counts how the atoms share the space.", "Our own script averages the atoms' charges, and gives any maximum of the density on a bond between two like atoms of a non-metal or metalloid to those atoms.", "The remaining notes are on the crystal's structure and ground state.", "The gap of a halide in r²SCAN is typically 25 to 35% too narrow, by our tests."], "values": {"mean_charges_e": {"Na": 0.92, "Ba": 1.77, "Zr": 2.9, "F": -0.77}, "mean_basin_volumes_Å3": {"Na": 8.7, "Ba": 23.6, "Zr": 9.3, "F": 13.5}}, "structure": {"origin_choice": 2, "cell": {"a": 8.233, "c": 23.578}, "sites": [["Na", "8e", 0, 0.25, 0.0105], ["Ba", "8e", 0, 0.25, 0.5364], ["Zr", "16f", 0.1395, 0.0357, 0.8747], ["F", "8e", 0, 0.25, 0.3769], ["F", "16f", 0.0693, 0.0462, 0.0759], ["F", "16f", 0.0724, 0.0377, 0.1766], ["F", "16f", 0.1142, 0.4393, 0.4533], ["F", "16f", 0.1114, 0.4316, 0.2984], ["F", "16f", 0.1162, 0.442, 0.6252]], "relaxed_in": "r²SCAN", "starting_structure": "a measured one from the Crystallography Open Database"}, "ground_state": {"method": "r²SCAN", "program": "our DFT code", "energy_above_hull_meV_per_atom": 0, "magnetic_order": "none"}, "run_times": {"this_property": ["Our DFT code, r²SCAN single point with Bader charges (60 atoms, 75 k-points): 25 s on 16 vCPUs (AMD EPYC)."]}}